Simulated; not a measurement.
{"formula": "Tb6CoTe2", "space_group": "Pmc2_1", "property": "surface energy and work function", "of": {"face": "(0 0 1)", "terminations": ["half a plane of Tb, with Tb at 1.15 Å and Tb at 1.36 Å beneath it as cut", "half a plane of Tb, with Tb at 0.14 Å and Te at 1.02 Å beneath it as cut"]}, "method": {"name": "r²SCAN+rVV10 on a slab", "program": "our DFT code", "known_error": "In our r²SCAN tests on four faces of Fe and Ni, work functions were 0.25 to 1.0 eV too low, and Fe's mean surface energy matched measurement; other magnets' are untested."}, "notes": ["The slab was started in the crystal's magnetic order, and no other was tried at the face.", "The surface stress is rough: in our test on one face of a metal, it went from 0.8 to 1.9 N/m with the mesh and the thickness.", "The moments are sizes, for each element's outermost atoms, however deep those lie. Each is within a sphere whose radius is about 0.4 of its atom's shortest bond, so a change in that bond at the face changes the value by that alone.", "The cut leaves half of one plane on each side, and a face that ends in a whole plane can have very different values.", "The slab's two sides differ, so its energy and stress are their means, and any pair of numbers is in the order of the terminations.", "The slab is bare and stoichiometric. A learned potential (PET-OMat) chose its cut and starting positions, from which r²SCAN+rVV10 relaxed it, with its middle held. A reconstruction may have been missed, and no other thickness was tried.", "The values leave out spin–orbit coupling.", "The remaining notes are on the crystal's structure and ground state.", "Tb is calculated as trivalent, with its 4f electrons held in the core, so their moment and levels are left out. Its PAW file is pslibrary's, regenerated with an added f projector that was set by agreement with VASP.", "The ground state's values with spin–orbit coupling are our DFT code's without it, plus the changes that VASP finds in r²SCAN, since our DFT code can't add it with our PAW files that hold 4f electrons in the core.", "r²SCAN+rVV10 can give a metal moments that are too large, or that the real one lacks, and can choose the wrong order."], "caution": "Some of these results are doubtful; see the notes after them.", "values": {"mean_surface_energy_J_per_m2": 1.05, "work_function_eV": [3.2, 2.97], "mean_tensile_surface_stress_averaged_over_directions_N_per_m": 0.6, "outer_atoms_move_out_from_slab_middle_A": [{"Tb": -0.1}, {"Tb": 0.03}], "moment_within_spheres_of_topmost_atoms_μB": [{"Co": 0.32}, {"Co": 0.15}], "their_moment_within_spheres_in_the_crystal_μB": [{"Co": 0.79}, {"Co": 0.79}]}, "structure": {"cell": {"a": 3.925, "b": 14.325, "c": 8.395}, "sites": [["Tb", "2a", 0, 0.0448, 0], ["Tb", "2a", 0, 0.2498, 0.3856], ["Tb", "2a", 0, 0.4451, 0.9805], ["Tb", "2b", 0.5, 0.1357, 0.6788], ["Tb", "2b", 0.5, 0.2459, 0.0251], ["Tb", "2b", 0.5, 0.3687, 0.6621], ["Co", "2a", 0, 0.2699, 0.8058], ["Te", "2b", 0.5, 0.0825, 0.2952], ["Te", "2b", 0.5, 0.4164, 0.2832]], "relaxed_in": "r²SCAN+rVV10", "starting_structure": "a calculated one from the Materials Project", "slab": {"atoms": 72, "thickness_A": 16.8, "surface_cell": {"a": 3.93, "b": 28.65, "gamma": 90.0}}}, "ground_state": {"method": "r²SCAN+rVV10", "program": "our DFT code", "energy_above_hull_meV_per_atom": 6, "magnetic_order_without_4f_moments": "antiferromagnetic"}, "notes_on_the_results": {"notes": ["Those differ slightly, which adds to the error of any difference between the runs, and can by itself fail a check.", "Relaxing moves Tb atoms by up to 1.5 Å, so the values are of a face that has rearranged, and may no longer end as it was cut.", "The cut breaks 17.8 Tb–Tb (3.34 to 3.64 Å), 14.2 Tb–Te (3.21 to 3.31 Å) and 3.6 Tb–Co (2.70 to 3.54 Å) bonds per nm², for the two new faces together.", "Another cut of this face gives 0.98 J/m², as the mean of its two sides.", "The remaining notes are on the crystal's structure and ground state.", "The crystal's relaxation began in space group P-62m with 9 atoms in the primitive cell, and didn't keep that symmetry.", "Its lanthanide's own metal may have a lower magnetic order or stacking than we have counted, which could raise the energy above the hull slightly."]}, "run_times": {"this_property": ["The learned potential PET-OMat, first guess at the structure, which DFT may not use (36 atoms): 9 s on 4 vCPUs (AMD EPYC).", "The learned potential PET-OMat, screening and relaxations of candidate slabs, 4 runs: from 93 s (at most 96 atoms, 1 face) to 3.1 min (at most 109 atoms, 4 faces) on 16 vCPUs, summing to 7.9 min.", "Our DFT code, r²SCAN+rVV10 relaxation in a fixed cell, 2 runs (36 atoms, 50 k-points, spin-polarised, cell with vacuum, 6 steps): 15 to 37 min each on 16 vCPUs (AMD EPYC).", "Our DFT code, r²SCAN+rVV10 relaxation in a fixed cell, 4 runs (72 atoms, 20 k-points, spin-polarised, cell with vacuum): from 11 min (6 steps) to 55 min (13 steps) on 32 vCPUs (AMD EPYC), summing to 2.1 h.", "Our DFT code, r²SCAN+rVV10 single point, 4 runs (36 atoms, spin-polarised): from 15 min (294 k-points) to 26 min (252 k-points) on 16 vCPUs (AMD EPYC), summing to 79 min.", "Our DFT code, r²SCAN+rVV10 single point, 3 runs (72 atoms, 28 k-points, spin-polarised, cell with vacuum): 22 to 31 min each on 32 vCPUs, summing to 75 min.", "Our DFT code, r²SCAN+rVV10 single point, with its SCF unconverged (36 atoms, 98 k-points, spin-polarised, cell with vacuum): 69 min on 16 vCPUs (AMD EPYC).", "Our DFT code, r²SCAN+rVV10 single point (36 atoms, 98 k-points, spin-polarised, cell with vacuum): 1.9 h on 32 vCPUs (Intel Xeon).", "Our DFT code, r²SCAN+rVV10 relaxation in a fixed cell, with its SCF unconverged, 2 runs (72 atoms, 20 k-points, spin-polarised, cell with vacuum): 2.6 to 4.4 h each on 32 vCPUs (AMD EPYC).", "Our DFT code, r²SCAN+rVV10 relaxation in a fixed cell, out of memory (72 atoms, 20 k-points, spin-polarised, cell with vacuum): 11 s on 32 vCPUs (AMD EPYC).", "Together these used 448 vCPU-hours.", "These runs were for 6 cuts of its faces together."]}}